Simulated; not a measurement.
{"formula": "CaZn3O4", "space_group": "Cm", "property": "point defect", "of": {"defect": "interstitial Zn"}, "method": {"name": "DD-RSH-CAM supercell at one k-point, with the atoms held where r²SCAN left them after a search in PBEsol, and corrected for its size", "program": "VASP 6.6.1, with our DFT code for the band gap and the permittivities, and pydefect 0.10.1 for the correction"}, "notes": ["Charges from +2 to 0 were calculated, in a supercell of 72 atoms whose images lie 10.1 Å apart. There, at one mean-value k-point, away from Γ, VASP relaxed six defect structures with PBEsol, and then, with r²SCAN, the best at each charge that the defect held. A relaxation stops, often at its first step in the second functional, once it is predicted to gain under 4 meV more in the first or 8 meV in the second, and that gain is counted. One that runs out of steps may have up to 50 meV left. The size correction (after Kumagai and Oba) uses a static permittivity of 8.8 to 9.5 by axis.", "Only its likeliest places were calculated, so a lower one may have been missed. Only the nearest neighbours are listed, so longer bonds may be left out.", "The remaining notes are on the crystal's structure and ground state.", "The gap of an oxide of Zn, Cd, In or tetravalent Sn in r²SCAN is often half the real one."], "caution": "Some of these results are doubtful; see the notes after them.", "structure": {"cell": {"a": 12.103, "b": 3.374, "c": 5.784, "beta": 117.89}, "sites": [["Ca", "2a", 0, 0, 0], ["Zn", "2a", 0.2402, 0, 0.8913], ["Zn", "2a", 0.5006, 0, 0.4877], ["Zn", "2a", 0.7557, 0, 0.4133], ["O", "2a", 0.0552, 0, 0.6887], ["O", "2a", 0.3087, 0, 0.2922], ["O", "2a", 0.5742, 0, 0.2545], ["O", "2a", 0.7935, 0, 0.7895]], "relaxed_in": "r²SCAN", "starting_structure": "a calculated one from the Alexandria database"}, "values": {"host_band_gap_eV": 4.51, "stable_charges": [2, 1, 0], "further_charges_may_be_stable": true, "transition_levels": [{"charges": "+2/+1", "above_valence_band_eV": 4.34, "below_conduction_band_eV": 0.17, "kind": "shallow donor"}, {"charges": "+1/0", "above_valence_band_eV": 4.47, "below_conduction_band_eV": 0.04, "kind": "shallow donor"}]}, "ground_state": {"method": "r²SCAN", "program": "our DFT code", "energy_above_hull_meV_per_atom": 100, "magnetic_order": "none"}, "notes_on_the_results": {"notes": ["VASP then ran DD-RSH-CAM on two of the defect's structures and on the perfect cell, with the atoms held. Those are the states that were stable in r²SCAN or might become so, and the hybrid hasn't tested any other charge. The valence-band top is the perfect cell's highest level, moved by r²SCAN's step from its k-point to the true top, and the gap of 4.5 eV is DD-RSH-CAM's by our DFT code. DD-RSH-CAM's share of exact exchange falls from 100% at short range to 25% at long range, which is the inverse of the crystal's electronic permittivity, and is half way between at 0.3 Å.", "As the Fermi level rises through the gap, the defect's charge goes from +2 to +1, then 0. (+2/+1) is shallow: no deeper state of its electron was found, and a hydrogen-like model with a calculated band mass of 0.26 free-electron masses binds it by roughly 0.17 eV. (+1/0) is shallow: no deeper state of its electron was found, and a hydrogen-like model with a calculated band mass of 0.26 free-electron masses binds it by roughly 0.043 eV. No negative state was found to be stable in the gap.", "Counting from the valence-band top, the study from r²SCAN's energies, in HSE06's gap of 3.0 eV, has (+2/+1) shallow, about 0.17 eV from the conduction-band bottom by a hydrogen-like model; (+1/0) shallow, about 0.043 eV from the conduction-band bottom by a hydrogen-like model.", "At a charge of +2, it has 5 O at 1.99 to 2.24 Å and 1 Zn at 2.41 Å.", "In DD-RSH-CAM some of the charge is in a band at a charge of +1, so that state is left out.", "No run was made at a negative charge, since the search stops where PBEsol shows no level of the defect's own for more electrons, so such a state isn't ruled out.", "These further numbers aren't settled. A state at a charge of +1 isn't counted, since some of the charge is in a band. If it is counted, then by DD-RSH-CAM's own states, at +2 and +1, (+2/+1) lies 0.47 eV below the conduction-band bottom. The energy of so spread an electron depends on the cell. At its one k-point, the perfect crystal's lowest empty level lies 0.74 eV above the conduction-band bottom, and the electron gains up to 0.45 eV by exchange with itself.", "A shallow level's depth isn't the hybrid's own, since the model takes its mass and permittivity from the study in r²SCAN. In our tests on nine oxides of Zn, Cd or main-group metals, DD-RSH-CAM's gap was always wider than the measured one, by 0.7 eV on average. So this gap may be too wide, and levels may lie nearer one edge or both than is given.", "The remaining notes are on the crystal's structure and ground state.", "Learned potentials relaxed some other structures of this formula and put them higher, and DFT didn't calculate them, so one may still be lower."], "on_the_method": {"known_error": "This sort of defect wasn't checked systematically, but donors' levels deeper than 0.1 eV were 0.4 eV from measured ones on average, and anion vacancies' 0.2 eV."}}, "run_times": {"this_property": ["Our DFT code, r²SCAN DFPT permittivity and Born charges with their ground state (8 atoms, 135 k-points, further k-points of its own for the field's response): 22 s on 16 vCPUs (AMD EPYC).", "Our DFT code, RPA@r²SCAN dielectric matrix at one q-point with its ground state (8 atoms, 6 k-points, 937 empty bands, 150 eV screening cutoff): 16 s on 16 vCPUs (AMD EPYC).", "Our DFT code, DD-RSH-CAM single point (8 atoms, 108 k-points): 52 s on 16 vCPUs (AMD EPYC).", "Our DFT code, DD-RSH-CAM's screened stand-in single point with band energies (8 atoms, 108 k-points, bands at 1 k-point): 54 s on 16 vCPUs (AMD EPYC).", "Our DFT code, r²SCAN single point (8 atoms, 96 k-points): 8 s on 4 vCPUs (AMD EPYC).", "Our DFT code, HSE06 single point with band energies (8 atoms, 108 k-points, bands at 1 k-point): 39 s on 16 vCPUs (AMD EPYC).", "Our DFT code, r²SCAN single point with band energies (8 atoms, 225 k-points, bands at 4 k-points): 11 s on 4 vCPUs (AMD EPYC).", "Our DFT code, r²SCAN DFPT Γ-point phonons, permittivity and Born charges with their ground state (8 atoms, 135 k-points, further k-points of its own for the field's response): 37 s on 16 vCPUs (AMD EPYC).", "pydefect, finite-size charge corrections, 7 runs: 2 s each on 4 vCPUs (Intel Xeon), summing to 14 s.", "Its runs, timed or not, include those on the perfect crystal, and the semilocal search for the defect's structures."]}}